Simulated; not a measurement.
{"formula": "Y3Mn2N6", "space_group": "I4/mmm", "property": "optical response and colour of a metal", "method": {"name": "r²SCAN", "program": "dft", "known_error": "In our tests on 21 metals, its reflectance near 633 nm missed the measured one by 4 percentage points in the median, but by 19 to 28 in copper, TiN and AuAl₂, and in an earlier test by 38 in VN."}, "notes": ["The spectrum is that of independent particles, without local fields or spin–orbit coupling. The free electrons' damping isn't calculated, but taken as 0.1 eV. The transitions between bands are smeared by 0.1 eV, and their lifetimes, which would smooth peaks and dips, are left out.", "A reflectance is a flat surface's at normal incidence, and the colour is that of its mirror reflection in daylight. They and ε are means over polarisations. The film is free-standing and has that mean ε, and the sunlight is AM1.5G. The sphere is far smaller than the wavelength, and a value for a range is a mean over photon energy. The dip is the lowest clear local minimum from 390 to 750 nm, and its place is only rough.", "These are the figures of the magnetic order that is given, and can change much with that order. The plasma energy and colour can be far off if the moments are false.", "The lowest plasmon is taken as the first energy at which ε₁ rises through zero with an ε₂ under 2, or under 5 if that zero is sharp. The strongest peak of energy loss can lie far higher. Over 8 eV ε₁ often grazes zero, so the plasmon can be many eV wide, and another zero could have counted. Its energy hasn't been tested against measurement.", "The remaining notes are on the crystal's structure and ground state.", "r²SCAN can give a metal moments that are too large, or that the real one lacks, and can choose the wrong order."], "structure": {"cell": {"a": 3.737, "c": 18.9}, "sites": [["Y", "2a", 0, 0, 0], ["Y", "4e", 0, 0, 0.1788], ["Mn", "4e", 0, 0, 0.3951], ["N", "4e", 0, 0, 0.3009], ["N", "8g", 0, 0.5, 0.0845]], "relaxed_in": "r²SCAN", "starting_structure": "a calculated one from the Alexandria database"}, "values": {"unscreened_plasma_energy_of_free_electrons_eV": 3.3, "least_unscreened_plasma_energy_over_polarisations_eV": 0.24, "polarisation_of_plasmon_and_onset": "across c", "lowest_plasmon_eV": 12.6, "interband_onset_eV": null, "reflectance_percent": {"450 nm": 39, "550 nm": 36, "633 nm": 29, "650 nm": 29}, "permittivity_at_633_nm": {"ε1": 7.8, "ε2": 5.5}, "dip_in_reflectance": {"wavelength_nm": 670, "reflectance_percent": 28}, "interband_ε2": {"0.5 eV": 11, "0.75 eV": 6.5, "1 eV": 5.2, "1.25 eV": 6.2, "1.5 eV": 5.8, "2 eV": 5.6, "3 eV": 6.8, "5 eV": 6.5}, "colour_CIELAB": {"L*": 65, "a*": -4, "b*": -4, "C*": 6}, "sunlight_absorbed_by_an_opaque_piece_percent": 62, "daylight_through_a_10_nm_film_percent": 44, "width_of_hyperbolic_range_eV": 0.64, "absorption_of_a_small_sphere_in_water_um2_per_um3": {"400 to 700 nm": 14, "700 to 1350 nm": 9.7}, "mean_interband_ε2_from_800_to_2500_nm": 6.3}, "ground_state": {"method": "r²SCAN", "program": "dft", "energy_above_hull_meV_per_atom": 104, "magnetic_order": "antiferromagnetic"}, "notes_on_the_results": {"notes": ["The free electrons' plasma energy is 3.30 eV (4.0 across c and 0.2 along c). The plasmon is given for light polarised across c, where the crystal conducts best. That polarisation's ε₁ first rises through zero at 1.34 eV, but with an ε₂ of 8.0 that is too damped to count as a plasmon. The lowest zero that is sharp, or has little loss, is the plasmon at 12.60 eV.", "Up to 8 eV, the mean ε₂ of the transitions between bands has local peaks of 11 at 2.6 eV and 8.8 at 6.2 eV. For light polarised across c, the ε₂ of the transitions between bands is already over 1 at 0.3 eV, the lowest energy that is looked at, so no onset is given. A clear window, in which it stays under 1 just above the plasmon, is looked for only where the plasmon lies under 5 eV.", "Between 0.5 and 5 eV, a small sphere of it in water absorbs with its most prominent peak at 3.72 eV, where its cross-section for each volume is 31 μm² per μm³ and ε is 2.0 + 5.3i for the polarisation that absorbs most. The sphere's plasmon needs ε₁ near −3.5 and a small ε₂.", "From 0.3 eV, the lowest energy that is looked at, to 0.94 eV the crystal is hyperbolic: ε₁ is negative for one polarisation and positive for another, and in both larger in size than ε₂. The loss matters least at 0.56 eV, where ε is −44 + 21i across c and 14 + 2.8i along c. Its upper end is set by the negative ε₁, and just beyond it ε is −7.6 + 7.7i across c."]}, "run_times": {"this_property": ["r²SCAN single point with independent-particle optics (11 atoms, 675 k-points, 115 bands, k·p interpolation between the k-points, spin-polarised): 2.3 min on 16 vCPUs (Intel Xeon)."]}}